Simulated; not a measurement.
{"formula": "AgMn5Cl12", "space_group": "C2/m", "property": "band gap", "method": {"name": "HSE06, without phonons or spin–orbit coupling", "program": "dft", "known_error": "In our tests on 44 magnetic insulators of 3d metals, HSE06 missed the measured gap, mostly an edge of absorption, by 0.7 eV on average, and was usually too wide."}, "notes": ["HSE06 can hold up moments and open a false gap in a compound that is really a metal, as many with one d electron or a mixed valence are.", "The remaining notes are on the crystal's structure and ground state.", "r²SCAN+U+rVV10 can choose the wrong magnetic order, or give one to a crystal that really has none."], "caution": "The crystal's structure or ground state is in some doubt; see the notes after the results.", "values": {"band_gap_eV": 0.98, "gap_type": null, "least_direct_gap_eV": null, "sizes_of_the_largest_moments_within_atomic_spheres_μB": {"Mn": 4.5, "Ag": 0.41, "Cl": 0.19}}, "structure": {"cell": {"a": 6.344, "b": 11.185, "c": 11.767, "beta": 80.78}, "sites": [["Ag", "2a", 0, 0, 0], ["Mn", "2d", 0, 0.5, 0.5], ["Mn", "4g", 0, 0.3278, 0], ["Mn", "4h", 0, 0.1671, 0.5], ["Cl", "4i", 0.1304, 0, 0.6195], ["Cl", "4i", 0.2912, 0, 0.1163], ["Cl", "8j", 0.1308, 0.3337, 0.6195], ["Cl", "8j", 0.2173, 0.1741, 0.8754]], "relaxed_in": "r²SCAN+U+rVV10 (U = 1.7 eV on Mn)", "starting_structure": "a calculated one from the Alexandria database"}, "ground_state": {"method": "r²SCAN+U+rVV10", "program": "dft", "energy_above_hull_meV_per_atom": 11, "band_gap_eV": 0.27, "magnetic_order": "antiferromagnetic"}, "notes_on_the_results": {"notes": ["Whether the gap is direct is left open, since the calculated cell, of 36 atoms, is nearly 6 copies of a smaller one, whose bands it folds together.", "The remaining notes are on the crystal's structure and ground state.", "The crystal's relaxation moved far from the starting structure."]}, "run_times": {"this_property": ["HSE06 single point with band energies, 3 runs (36 atoms, 12 k-points, spin-polarised): from 71 s (bands at 10 k-points) to 98 s (bands at 11 k-points) on 32 vCPUs, summing to 4.1 min.", "PBEsol+U single point, 2 runs (36 atoms, 4 k-points, spin-polarised): 18 to 20 s each on 4 vCPUs (Intel Xeon).", "PBEsol+U search for the lowest filling of the orbitals (36 atoms, 4 k-points, spin-polarised, light settings): 59 s on 4 vCPUs (Intel Xeon).", "Together these used 2.3 vCPU-hours."]}}